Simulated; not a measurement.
{"formula": "BaSn3S4", "space_group": "Pm", "property": "infrared spectrum", "method": {"name": "r²SCAN+rVV10, from the harmonic vibrations at Γ and the Born charges, with the response to a field in r²SCAN", "program": "dft", "known_error": "In our tests of r²SCAN on 200 measured infrared and Raman lines of 41 crystals, half of the frequencies were within 1.6% and nine in ten within 7%, soft ones worst, but no intensity was compared with a measurement."}, "notes": ["By symmetry, the optical modes are 14A′ + 7A″, seen in both Raman and infrared spectra.", "Only a few kinds of bond are examined in naming a mode's motion, so it may also stretch others.", "The lines are at their harmonic, transverse frequencies. Stability away from Γ wasn't calculated. Intensities are areas, averaged over directions and for a mole of the formula as it's written. A relative one has the largest as 100. Brackets give the direction of the field that is absorbed. Only the main shares of the kinetic energy are given.", "The values leave out spin–orbit coupling."], "caution": "The crystal's structure or ground state is in some doubt; see the notes after the results.", "values": {"infrared_active_lines": 21, "strongest_line_cm-1": 169, "its_intensity_km_per_mol": 1492, "total_intensity_km_per_mol": 4529, "highest_polar_longitudinal_frequency_cm-1": 326, "lines": [{"frequency_cm-1": 49, "symmetry": "A′ (⊥ b)", "relative_intensity": 1, "raman_active": true, "kinetic_energy": "Ba 44%, Sn 38%, S 18%"}, {"frequency_cm-1": 50, "symmetry": "A″ (∥ b)", "relative_intensity": 0, "raman_active": true, "kinetic_energy": "Sn 54%, Ba 33%"}, {"frequency_cm-1": 53, "symmetry": "A′ (⊥ b)", "relative_intensity": 5, "raman_active": true, "kinetic_energy": "Sn 73%, S 18%"}, {"frequency_cm-1": 56, "symmetry": "A″ (∥ b)", "relative_intensity": 0, "raman_active": true, "kinetic_energy": "Sn 83%"}, {"frequency_cm-1": 68, "symmetry": "A″ (∥ b)", "relative_intensity": 1, "raman_active": true, "kinetic_energy": "Sn 61%, Ba 28%"}, {"frequency_cm-1": 75, "symmetry": "A′ (⊥ b)", "relative_intensity": 5, "raman_active": true, "kinetic_energy": "Sn 83%"}, {"frequency_cm-1": 79, "symmetry": "A′ (⊥ b)", "relative_intensity": 1, "raman_active": true, "kinetic_energy": "Sn 71%, S 20%"}, {"frequency_cm-1": 97, "symmetry": "A′ (⊥ b)", "relative_intensity": 4, "raman_active": true, "kinetic_energy": "Sn 77%, S 17%"}, {"frequency_cm-1": 108, "symmetry": "A′ (⊥ b)", "relative_intensity": 4, "raman_active": true, "kinetic_energy": "Ba 66%, Sn 31%"}, {"frequency_cm-1": 154, "symmetry": "A′ (⊥ b)", "relative_intensity": 27, "raman_active": true, "kinetic_energy": "S 83%, Sn 17%"}, {"frequency_cm-1": 169, "symmetry": "A″ (∥ b)", "relative_intensity": 100, "raman_active": true, "kinetic_energy": "S 81%, Sn 18%", "motion": "stretches Sn–S"}, {"frequency_cm-1": 183, "symmetry": "A″ (∥ b)", "relative_intensity": 19, "raman_active": true, "kinetic_energy": "S 82%, Sn 18%", "motion": "stretches Sn–S"}, {"frequency_cm-1": 194, "symmetry": "A″ (∥ b)", "relative_intensity": 5, "raman_active": true, "kinetic_energy": "S 86%"}, {"frequency_cm-1": 200, "symmetry": "A′ (⊥ b)", "relative_intensity": 29, "raman_active": true, "kinetic_energy": "S 86%"}, {"frequency_cm-1": 204, "symmetry": "A″ (∥ b)", "relative_intensity": 0, "raman_active": true, "kinetic_energy": "S 92%", "motion": "stretches Sn–S"}, {"frequency_cm-1": 208, "symmetry": "A′ (⊥ b)", "relative_intensity": 24, "raman_active": true, "kinetic_energy": "S 78%, Sn 21%", "motion": "stretches Sn–S"}, {"frequency_cm-1": 217, "symmetry": "A′ (⊥ b)", "relative_intensity": 15, "raman_active": true, "kinetic_energy": "S 79%, Sn 18%"}, {"frequency_cm-1": 230, "symmetry": "A′ (⊥ b)", "relative_intensity": 13, "raman_active": true, "kinetic_energy": "S 83%, Sn 17%", "motion": "stretches Sn–S"}, {"frequency_cm-1": 233, "symmetry": "A′ (⊥ b)", "relative_intensity": 9, "raman_active": true, "kinetic_energy": "S 90%", "motion": "stretches Sn–S"}, {"frequency_cm-1": 262, "symmetry": "A′ (⊥ b)", "relative_intensity": 37, "raman_active": true, "kinetic_energy": "S 87%", "motion": "stretches Sn–S"}, {"frequency_cm-1": 318, "symmetry": "A′ (⊥ b)", "relative_intensity": 5, "raman_active": true, "kinetic_energy": "S 85%", "motion": "stretches Sn–S"}]}, "structure": {"cell": {"a": 4.485, "b": 4.088, "c": 11.506, "beta": 91.36}, "sites": [["Ba", "1a", 0, 0, 0], ["Sn", "1a", 0.2114, 0, 0.5109], ["Sn", "1b", 0.5421, 0.5, 0.7192], ["Sn", "1b", 0.7378, 0.5, 0.2432], ["S", "1a", 0.3734, 0, 0.2508], ["S", "1a", 0.92, 0, 0.7242], ["S", "1b", 0.4952, 0.5, 0.9392], ["S", "1b", 0.8496, 0.5, 0.4585]], "relaxed_in": "r²SCAN+rVV10", "starting_structure": "a calculated one from the Materials Project"}, "ground_state": {"method": "r²SCAN+rVV10", "program": "dft", "energy_above_hull_meV_per_atom": 43, "magnetic_order": "none"}, "notes_on_the_results": {"notes": ["The Born charges, as means over directions and each element's atoms, are 2.92 for Ba, 3.07 for Sn and −3.03 for S. A line's dipole needn't follow from the mean Born charges, since their principal values run from 2.44 to 3.54 for Ba, from 1.62 to 4.10 for Sn and from −4.11 to −1.82 for S.", "The remaining notes are on the crystal's structure and ground state.", "At its size, the gap in r²SCAN+rVV10 is typically 20 to 40% too narrow, by our tests, and can be under half the real one."]}, "run_times": {"this_property": ["r²SCAN+rVV10 finite-difference Γ-point phonons with their ground state (8 atoms, 100 k-points): 3.2 min on 16 vCPUs (Intel Xeon).", "r²SCAN DFPT permittivity and Born charges with their ground state (8 atoms, 100 k-points, 440-point k-mesh for the density and further k-points of its own for the field's response): 5.1 min on 4 vCPUs (Intel Xeon Platinum 8488C).", "Together these used 71 vCPU-minutes."]}}